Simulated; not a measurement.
{"formula": "TlMnNpSe3", "space_group": "P2_1/m", "property": "orbital make-up of the electronic states", "method": {"name": "r²SCAN+rVV10, with Löwdin's projections of the states", "program": "our DFT code", "known_error": "In our tests on 61 crystals, our DFT code and VASP agreed within 0.05 eV on a centre and 1 point on a share nine times in ten, but another choice of orbitals often changes a share by 10 to 60% of itself, and typically moves a centre by 0.1 eV, or by 0.3 for an early metal's d and 0.7 for a metal's p."}, "notes": ["Our DFT code projects the states on free atoms' orbitals, made orthogonal by Löwdin's method, and our own script averages over energy, so counts and shares are approximate.", "A shell's centre is the mean energy of the middle 80% of its filled states, over all its element's atoms, and its marks are the means around their 10% and 90% points. Its count includes its share of the bonds, so a formally empty shell has one too.", "Energies are from the valence-band top, and states are counted down to −12 eV, or −17 for Tl 6s, Tl 6p, Np 6d and Se 4p. A shell may have gaps between its marks, so its centre is a mean and needn't be a level. Weight in a distant band can pull a mark far out, and the centre too.", "In reality the 5f states of Np are much changed by spin–orbit coupling and by correlation, which are left out, so their figures are only a rough guide.", "The shares of the highest filled and the lowest empty state are means over any states that are degenerate with them. Those within 0.3 eV can differ, since a flatter band nearby can outweigh that state.", "The rest of the states lies in shells that aren't named, such as most elements' outer s, or in no orbital, as between the atoms. Most metals' empty p shells aren't projected on, so their neighbours' counts and shares take in part of that weight.", "The d shell of Np is wide enough to take in part of the neighbours' states, so its weight in the filled states can be too high.", "These states are calculated without spin–orbit coupling, which would split Se 4p and Tl 6p.", "The remaining notes are on the crystal's structure and ground state.", "A partly filled 5f shell has several states in r²SCAN, and a calculation can end in one that is up to 0.1 eV per atom above the lowest, with another gap and another ranking of the magnetic orders.", "The ground state's moments on neptunium are the spins alone, without the orbital moments that spin–orbit coupling brings. The real moments on neptunium, and their order, may be quite different, or they may vanish.", "r²SCAN puts the filled 5f levels of neptunium too high and the empty ones too low, so the real gap may be much wider than r²SCAN's.", "With spin–orbit coupling a gap in r²SCAN+rVV10 is usually too narrow, so it needn't be nearer the real one than the gap without.", "r²SCAN+rVV10 can choose the wrong magnetic order, or give one to a crystal that really has none."], "caution": "The crystal's structure or ground state is in some doubt; see the notes after the results.", "structure": {"cell": {"a": 9.022, "b": 4.22, "c": 9.531, "beta": 104.17}, "sites": [["Tl", "2e", 0.1948, 0.25, 0.2197], ["Mn", "2e", 0.0778, 0.25, 0.6008], ["Np", "2e", 0.6689, 0.25, 0.1477], ["Se", "2e", 0.1101, 0.25, 0.868], ["Se", "2e", 0.5502, 0.25, 0.8358], ["Se", "2e", 0.7998, 0.25, 0.4715]], "relaxed_in": "r²SCAN+rVV10", "starting_structure": "a calculated one from the Alexandria database"}, "values": {"filled_shells": {"Tl 6s": {"electrons_per_atom": 1.9, "centre_eV": -5.14, "lower_mark_eV": -6.4, "upper_mark_eV": -1.9}, "Tl 6p": {"electrons_per_atom": 0.9, "centre_eV": null, "lower_mark_eV": null, "upper_mark_eV": -1.9}, "Mn 3d": {"electrons_per_atom": 5.4, "centre_eV": -3.55, "lower_mark_eV": -4.8, "upper_mark_eV": -1.7}, "Np 6d": {"electrons_per_atom": 2.0, "centre_eV": null, "lower_mark_eV": null, "upper_mark_eV": -1.9}, "Np 5f": {"electrons_per_atom": 4.2, "centre_eV": -0.66, "lower_mark_eV": -1.9, "upper_mark_eV": -0.3}, "Se 4p": {"electrons_per_atom": 4.6, "centre_eV": -3.07, "lower_mark_eV": -5.0, "upper_mark_eV": -1.7}}, "shares_within_0.3_eV_of_the_valence_band_top_percent": {"Np 5f": 74, "Se 4p": 18, "Np 6d": 2, "Mn 3d": 2, "Tl 6p": 2, "Tl 6s": 1, "the rest": 1}, "shares_within_0.3_eV_of_the_conduction_band_bottom_percent": {"Mn 3d": 34, "Np 6d": 32, "Np 5f": 15, "Se 4p": 7, "Tl 6p": 5, "the rest": 7}, "shares_of_the_highest_filled_state_percent": {"Np 5f": 68, "Se 4p": 24, "Tl 6s": 2, "Mn 3d": 2, "Np 6d": 1, "Tl 6p": 1, "the rest": 1}, "shares_of_the_lowest_empty_state_percent": {"Np 6d": 46, "Mn 3d": 33, "Se 4p": 7, "Tl 6p": 5, "Np 5f": 2, "the rest": 6}}, "ground_state": {"method": "r²SCAN+rVV10", "program": "our DFT code", "energy_above_hull_meV_per_atom": 33, "magnetic_order": "antiferromagnetic"}, "notes_on_the_results": {"notes": ["Part of Tl 6p lies far down, among the s bands, which pull its lower mark down to −13.1 eV, and can pull its centre too, which comes out at −4.75 eV, so neither is given as a value.", "Part of Np 6d lies far down, among the s bands, which pull its lower mark down to −13.0 eV, and can pull its centre too, which comes out at −4.28 eV, so neither is given as a value.", "The remaining notes are on the crystal's structure and ground state.", "The ground state's band edges weren't searched for again with spin–orbit coupling, so its gap with that may be too wide."]}, "run_times": {"this_property": ["Our DFT code, r²SCAN+rVV10 single point with density of states (24 atoms, 84 k-points, 312-point k-mesh for the density of states, spin-polarised): 5.6 min on 16 vCPUs (Intel Xeon)."]}}